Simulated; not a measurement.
{"formula": "PbBPO5", "space_group": "P3_121", "property": "band gap", "method": {"name": "HSE06, without phonons or spin–orbit coupling, but for the values that name the coupling", "program": "dft", "known_error": "In our tests on 56 compounds of Tl, Pb or Bi, HSE06 without spin–orbit coupling missed the measured gap by 0.5 eV on average, and was usually too wide."}, "notes": ["HSE06's band edges were sought on its k-mesh, at points where the ground state's bands lie at or near their edges, and where its own levels pointed to a narrower gap. So a place that symmetry doesn't fix is usually taken from those bands, and is only rough.", "The change that spin–orbit coupling makes to the gap is from HSE06 made self-consistent with it.", "In our tests on 16 gaps under 4 eV, HSE06 with the coupling was 0.2 eV narrower than measured on average, and it can be 1 eV narrower in an ionic crystal.", "Coordinates of k are in the reciprocal axes of the conventional cell."], "values": {"band_gap_eV": 6.06, "gap_type": "indirect", "valence_top_at": "near k = (0.14, 0.14, 0)", "conduction_bottom_at": "L", "least_direct_gap_eV": 6.16, "least_direct_gap_at": "L", "band_gap_with_spin_orbit_eV": 5.47, "least_direct_gap_with_spin_orbit_eV": 5.55}, "structure": {"cell": {"a": 6.929, "c": 6.875}, "sites": [["Pb", "3a", 0.3897, 0, "1/3"], ["B", "3a", 0.902, 0, "1/3"], ["P", "3b", 0.4009, 0, "5/6"], ["O", "3b", 0.9564, 0, "5/6"], ["O", "6c", 0.1381, 0.5824, 0.3102], ["O", "6c", 0.1473, 0.3328, 0.0396]], "relaxed_in": "r²SCAN", "starting_structure": "a calculated one from the Materials Project"}, "ground_state": {"method": "r²SCAN", "program": "dft", "energy_above_hull_meV_per_atom": 0, "band_gap_eV": 5.02, "band_gap_with_spin_orbit_eV": 4.42, "magnetic_order": "none"}, "run_times": {"this_property": ["HSE06 single point with band energies, 2 runs (24 atoms, 18 k-points): 28 s (bands at 3 k-points) and 32 s (bands at 4 k-points) on 16 vCPUs (AMD EPYC).", "HSE06+SOC single point with band energies (24 atoms, 18 k-points, bands at 4 k-points): 2.8 min on 32 vCPUs (AMD EPYC).", "Together these used 1.8 vCPU-hours."]}}